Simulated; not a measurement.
{"formula": "Nb2WAu", "space_group": "Cmmm", "property": "optical response and colour of a metal", "method": {"name": "r²SCAN", "program": "dft", "known_error": "In our tests on 21 metals, its reflectance near 633 nm missed the measured one by 4 percentage points in the median, but by 19 to 28 in copper, TiN and AuAl₂, and in an earlier test by 38 in VN."}, "notes": ["The spectrum is that of independent particles, without local fields or spin–orbit coupling. The free electrons' damping isn't calculated, but taken as 0.1 eV. The transitions between bands are smeared by 0.1 eV, and their lifetimes, which would smooth peaks and dips, are left out.", "A reflectance is a flat surface's at normal incidence, and the colour is that of its mirror reflection in daylight. They and ε are means over polarisations. The film is free-standing and has that mean ε, and the sunlight is AM1.5G. The sphere is far smaller than the wavelength, and a value for a range is a mean over photon energy.", "r²SCAN puts the filled d bands of Au too high, so any transitions from them begin too low, in a true metal by some tenths of an eV.", "The lowest plasmon is taken as the first energy at which ε₁ rises through zero with an ε₂ under 2, or under 5 if that zero is sharp. The strongest peak of energy loss can lie far higher. Over 8 eV ε₁ often grazes zero, so the plasmon can be many eV wide, and another zero could have counted. Its energy hasn't been tested against measurement."], "values": {"unscreened_plasma_energy_of_free_electrons_eV": 5.86, "least_unscreened_plasma_energy_over_polarisations_eV": 4.65, "polarisation_of_plasmon_and_onset": "along b", "lowest_plasmon_eV": 10.89, "interband_onset_eV": null, "reflectance_percent": {"450 nm": 56, "550 nm": 61, "633 nm": 62, "650 nm": 63}, "permittivity_at_633_nm": {"ε1": -4.6, "ε2": 28}, "interband_ε2": {"0.5 eV": 56, "0.75 eV": 41, "1 eV": 44, "1.25 eV": 42, "1.5 eV": 35, "2 eV": 27, "3 eV": 18, "5 eV": 16}, "plasmonic_quality_−ε1/ε2_at_633_nm": 0.16, "colour_CIELAB": {"L*": 82, "a*": -1, "b*": 4, "C*": 4}, "sunlight_absorbed_by_an_opaque_piece_percent": 35, "daylight_through_a_10_nm_film_percent": 16, "width_of_hyperbolic_range_eV": 0.0, "absorption_of_a_small_sphere_in_water_um2_per_um3": {"400 to 700 nm": 12, "700 to 1350 nm": 3.5}, "mean_interband_ε2_from_800_to_2500_nm": 42}, "structure": {"cell": {"a": 3.335, "b": 4.42, "c": 9.284}, "sites": [["Nb", "4k", 0, 0, 0.2463], ["W", "2b", 0.5, 0, 0], ["Au", "2c", 0.5, 0, 0.5]], "relaxed_in": "r²SCAN", "starting_structure": "a calculated one from the Alexandria database"}, "ground_state": {"method": "r²SCAN", "program": "dft", "energy_above_hull_meV_per_atom": 54, "magnetic_order": "none"}, "notes_on_the_results": {"notes": ["The free electrons' plasma energy is 5.86 eV (6.2 along a, 6.5 along b and 4.6 along c). The plasmon is given for light polarised along b, where the crystal conducts best. That polarisation's ε₁ first rises through zero at 3.59 eV, but with an ε₂ of 15 that is too damped to count as a plasmon. The lowest zero that is sharp, or has little loss, is the plasmon at 10.89 eV.", "For light polarised along b, the ε₂ of the transitions between bands is already over 1 at 0.3 eV, the lowest energy that is looked at, so no onset is given. A clear window, in which it stays under 1 just above the plasmon, is looked for only where the plasmon lies under 5 eV.", "At 633 nm, by axis, ε is −4.4 + 23i along a, −12 + 28i along b and 2.5 + 33i along c. Depending on the polarisation, it reflects 60% along a, 67% along b and 60% along c, a contrast of 8 points by the unrounded values.", "The absorption of a small sphere of it in water has no strong, clear peak between 0.5 and 5 eV, but rises to 34 μm² per μm³ by 5 eV. The sphere's plasmon needs ε₁ near −3.5 and a small ε₂.", "From 0.82 eV to 2.04 eV, ε₁ is negative for one polarisation and positive for another, and that is the widest of several such stretches. But to count as hyperbolic it has to be larger in size than ε₂ in both, and no such range is 0.05 eV wide. Within that stretch it comes nearest at 1.00 eV, where ε is −20 + 39i along a, −16 + 67i along b and 10 + 37i along c."]}, "run_times": {"this_property": ["r²SCAN single point with independent-particle optics (4 atoms, 1,024 k-points, 68 bands, k·p interpolation between the k-points): 1.9 min on 4 vCPUs (Intel Xeon)."]}}